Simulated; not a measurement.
{"material": "amorphous Hf₈₀Y₁₁Mg₉ oxide", "nominal_atomic_percent": {"Hf": 28.02, "Mg": 3.15, "O": 64.97, "Y": 3.85}, "how_its_cells_were_made": "The learned potential PET-MAD-S 1.6 cooled 6 melts of about 100 atoms (starting temperature 4400 to 4500 K) at 96 to 99 K/ps, with its pressure corrected to DFT's, to 45% of their starting temperature, and then to 300 K in a few ps. VASP, in r²SCAN+rVV10 without spin, then relaxed each glass's atoms and volume at 0 K. Springs kept the hot anions from pairing. So fast a quench leaves more disorder than a real glass has, and the composition may really crystallise or unmix.", "cell": "Number 4 of 6. One cell's values scatter about the glass's.", "atoms_in_the_cell": {"Hf": 28, "Mg": 3, "O": 65, "Y": 4}, "structure": {"method": "A learned potential's quench, last relaxed in r²SCAN+rVV10 by our DFT code.", "cubic_cell_side_angstrom": 10.791, "positions_angstrom": {"Hf": [[7.75, 8.19, 7.49], [7.82, 4.62, 6.7], [4.58, 9.05, 8.41], [0.75, 5.41, 2.73], [3.44, 4.76, 1.02], [10.62, 6.19, 5.65], [6.28, 2.09, 2.05], [3.65, 7.23, 3.15], [4.53, 10.11, 1.44], [7.68, 0.33, 5.2], [1.31, 0.17, 10.13], [8.7, 5.05, 1.39], [0.45, 8.6, 8.19], [1.38, 10.51, 2.56], [9.64, 8.03, 0.14], [9.38, 2.12, 10.21], [0.57, 5.17, 10.14], [3.45, 2.38, 3.37], [8.29, 7.56, 3.92], [5.33, 2.71, 6.25], [8.48, 10.37, 2.08], [9.89, 0.73, 7.33], [2.26, 0.7, 6.61], [5.08, 6.63, 6.18], [2.34, 7.97, 0.18], [6.36, 4.96, 3.79], [3.47, 5.07, 8.5], [6.99, 10.71, 10.05]], "Mg": [[2.63, 5.02, 4.91], [0.41, 3.57, 7.15], [2.0, 8.55, 5.55]], "O": [[4.32, 2.96, 1.61], [4.39, 6.98, 8.2], [4.43, 5.66, 4.15], [7.01, 6.32, 7.46], [0.69, 10.07, 6.66], [2.24, 6.52, 1.75], [2.71, 6.07, 10.17], [8.15, 6.63, 0.05], [7.55, 1.12, 3.27], [4.32, 8.62, 10.67], [5.07, 8.66, 2.87], [1.7, 6.69, 4.23], [8.45, 10.08, 6.77], [3.43, 5.36, 6.55], [0.68, 1.85, 6.2], [1.63, 1.63, 3.06], [10.04, 3.97, 2.53], [5.52, 1.01, 0.42], [9.34, 8.11, 8.74], [0.71, 9.32, 0.67], [9.48, 4.14, 10.46], [9.09, 1.61, 5.58], [2.25, 9.11, 9.18], [5.83, 8.69, 6.71], [3.44, 1.9, 5.4], [7.96, 1.4, 0.78], [8.26, 0.96, 8.92], [0.67, 4.37, 5.04], [2.53, 4.2, 3.1], [5.21, 0.15, 8.89], [6.59, 6.88, 4.76], [2.83, 0.39, 0.68], [0.56, 7.25, 9.86], [4.32, 4.11, 10.11], [6.65, 8.79, 9.24], [10.01, 6.44, 3.73], [9.03, 8.4, 2.12], [2.31, 1.12, 8.62], [3.46, 9.87, 6.82], [1.02, 7.35, 6.77], [10.6, 10.41, 8.93], [2.79, 8.97, 2.02], [7.07, 3.9, 1.92], [9.8, 5.0, 7.07], [4.6, 0.63, 2.99], [7.44, 6.3, 2.5], [5.88, 0.75, 5.77], [5.85, 4.66, 5.91], [9.03, 7.51, 5.88], [5.48, 3.0, 3.96], [0.15, 1.4, 0.34], [3.82, 7.91, 5.12], [8.12, 4.53, 4.74], [10.28, 2.4, 8.43], [6.57, 9.71, 1.17], [8.79, 9.85, 0.08], [2.24, 10.13, 4.36], [10.24, 0.1, 3.0], [1.51, 4.47, 8.5], [7.1, 2.87, 7.2], [10.46, 6.19, 1.13], [1.46, 4.2, 0.76], [7.71, 9.51, 3.99], [4.2, 3.08, 7.82], [4.78, 6.17, 1.62]], "Y": [[4.11, 1.92, 9.75], [10.5, 2.4, 4.06], [4.66, 9.9, 4.85], [6.29, 7.52, 0.76]]}}, "density": {"method": "The volume that VASP's r²SCAN+rVV10 gave after the learned potential's quench.", "known_error": "It was 4% from the measured density (root mean square) in 45 oxide glasses and dense films.", "g_per_cm3": 8.54}, "thermal_conductivity": {"method": "Calculated by the harmonic theory of Allen and Feldman, in r²SCAN+rVV10 without spin, by our plane-wave PAW DFT code. That relaxed the cell's atoms again at its volume, to 0.003 eV/Å, and found its force constants by perturbation theory, at 500 eV and Γ. They were interpolated to 4×4×4 wavevectors, with the long-ranged forces of the Born charges. A mode's diffusivity sums its couplings to the others by the heat flux, and we gave that sum's delta function a Gaussian's standard deviation of 1.1 meV, which is four spacings of the lower half of the modes. The modes have Bose–Einstein statistics, and the structure is frozen at every temperature. Anharmonicity, the long free paths of sound waves, any electrons' heat and a film's interfaces are left out.", "known_error": "It usually reads low, and it failed its check on films. For about 55 bulk oxide glasses at room temperature, it gave a median 0.8 of the measured value, and 0.65 to 1.1 for eight in ten. About a quarter of those were measured as diffusivities, which we multiplied by our own heat capacities. For 19 oxide and nitride films the median was 0.8 too, but that range was 0.5 to 1.6, and it predicted the changes between one laboratory's films no better than assuming none. In–Zn and In–Ga–Zn oxides read 0.45 to 0.75, and no oxide of Hf or Zr could be checked. Other temperatures are nearly unchecked, and the cold values can be much lower still, as Si₃N₄'s was at 100 K.", "cautions": ["Some of these results are doubtful; see the notes after them."], "at_300_k_w_per_m_k": 0.818, "along_x_y_and_z_at_300_k_w_per_m_k": [0.836, 0.794, 0.824], "by_temperature_w_per_m_k": {"100 K": 0.394, "150 K": 0.549, "200 K": 0.669, "250 K": 0.756, "300 K": 0.818, "400 K": 0.895, "500 K": 0.938, "600 K": 0.963}, "notes_on_the_results": {"cautions": ["In this cell, some interpolated modes away from Γ are imaginary, and are left out."]}}, "dielectric_response": {"method": "Perturbation theory in r²SCAN+rVV10 by our DFT code, on a shifted 2×2×2 mesh, with the ions' part from the harmonic modes at Γ. One soft mode can dominate that part in a cell.", "known_error": "These weren't themselves checked against measurements. In 356 oxide cells both constants were a median 2% above those of a method in VASP, whose static constant erred by about 25% against measured oxides. That one was 1.6 to 1.8 times too high for five of nine films with much La or Zr, and only 0.4 to 0.6 of the four highest measured constants, those of Nb₂O₅, SrTa₂O₆, LaLuO₃ and a bismuth borate.", "electronic_dielectric_constant": 4.15, "static_dielectric_constant": 19.1, "mean_born_charges_e": {"Hf": 4.81, "Mg": 2.16, "O": -2.42, "Y": 3.97}}, "run_times": ["r²SCAN+rVV10 relaxation, perturbation theory with a field and Allen–Feldman sums in our DFT code (100 atoms): 825 s on 16 vCPUs (AMD EPYC)."]}